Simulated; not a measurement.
{"formula": "Fr4O5Te", "space_group": "I4", "property": "refractive index and optical absorption", "method": {"name": "r²SCAN+rVV10 by independent particles, moved to HSE06's gap, without excitons, local fields, phonons or spin–orbit coupling", "program": "dft", "known_error": "In our tests on 54 crystals with direct gaps over 1.2 eV, it missed the refractive index measured below the gap by 3% on average, while Abbe numbers were about a quarter too high, and absorption near the edge was often only half the measured."}, "notes": ["If p, d or f levels of Te form a band edge, spin–orbit coupling mixes them, which can brighten a weak or forbidden transition, though not one that parity forbids, and can shrink the spread between polarisations.", "The onsets share the error of HSE06's gap. In our tests on 150 semiconductors to which it gave 1 to 4 eV, HSE06 missed the measured gap by 0.3 eV on average, and was up to about 1 eV too narrow in ionic ones.", "The remaining notes are on the crystal's structure and ground state.", "Nearly all the compounds of Fr from which the hull is built are copies of like elements' compounds, so a missing competing phase is likelier than usual.", "The gap in r²SCAN+rVV10 is typically 20 to 30% too narrow, by our tests."], "structure": {"cell": {"a": 8.985, "c": 6.07}, "sites": [["Fr", "8c", 0.0965, 0.301, 0], ["O", "2a", 0, 0, 0.1582], ["O", "8c", 0.0725, 0.1967, 0.5242], ["Te", "2a", 0, 0, 0.4648]], "relaxed_in": "r²SCAN+rVV10", "starting_structure": "a guess, made by putting other elements into another crystal's structure, with its cell estimated from like compounds, by learned potentials and a fit to DFT's volumes"}, "values": {"refractive_index_at_long_wavelengths": 1.84, "electronic_permittivity": 3.39, "refractive_index_at_589_nm": 1.88, "refractive_index_at_589_nm_by_polarisation": {"across c": 1.9, "along c": 1.83}, "birefringence_at_long_wavelengths": 0.059, "birefringence_at_589_nm": 0.071, "abbe_number": 31, "onset_of_direct_absorption_at_1_per_μm_eV": 3.85, "onset_above_band_gap_eV": 0.75, "onset_of_direct_absorption_at_10_per_μm_eV": 4.55, "direct_absorption_at_589_nm_per_μm": 0, "efficiency_of_an_ideal_solar_cell_0.5_μm_thick_by_direct_absorption_percent": 0.3}, "ground_state": {"method": "r²SCAN+rVV10", "program": "dft", "energy_above_hull_meV_per_atom": 0, "magnetic_order": "none"}, "notes_on_the_results": {"notes": ["Every transition is moved up by 1.03 eV, which makes the least direct gap 3.11 eV, as in HSE06. That is also its band gap.", "The transition across r²SCAN+rVV10's least direct gap, at Γ, is forbidden or nearly so: its Kane energy 2|p|²/m is under 0.01 eV. The first transition at that point whose mean Kane energy is 1 eV or more lies 0.68 eV higher.", "Direct absorption that is under 1 per μm, but can still matter in a thick piece, begins at the least direct gap of 3.11 eV.", "Some polarisation reaches 1 per μm at 3.82 eV, and at 4.61 eV all of them do, a spread of 0.80 eV. By axis, it is first reached at 3.82 eV across c and 4.61 eV along c.", "Up to 10 eV, the mean ε₂, smoothed by 0.1 eV, has peaks of 1.3 at 4.9 eV, 1.4 at 6.4 eV and 3.6 at 8.5 eV.", "Sunlight (AM1.5G) offers 1.3 mA/cm² above the band gap of 3.11 eV, of which a film 500 nm thick on a mirror, with no reflection at its front, absorbs 0.1. With only the radiative loss of a perfect absorber with that gap, a film's efficiency would be 0.3%."]}, "run_times": {"this_property": ["HSE06 single point with band energies (10 atoms, 45 k-points, bands at 4 k-points): 26 s on 16 vCPUs (Intel Xeon).", "r²SCAN+rVV10 single point with independent-particle optics, 2 runs (10 atoms, 96 k-points): 90 s (1 k-point for the optics, 18 empty bands) and 9.5 min (46 empty bands, k·p interpolation between the k-points) on 4 vCPUs (Intel Xeon).", "Together these used 51 vCPU-minutes."]}}